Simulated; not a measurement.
{"series": "dissociative adsorption, as the crystal changes (reaction: H₂S(g) → SH* + H*; face: (001)-2×1; cover of the other sites: none; site: neighbouring atoms of two dimers in one row)", "what_changes": "the crystal", "about": "These values are gathered from the members' own records, and the series may have further members that aren't given here. A pair of members is compared in the methods that have both. The methods disagree on it if two put it in opposite orders, each by more than any stated margin, and it's otherwise too close to tell if one is within that margin. Signs are counted likewise. A percentage is null where the mean size is within the margin. Agreement between methods doesn't show that they're right.", "quantities": [{"quantity": "the adsorption energy, in eV", "methods_and_checks": ["Plane-wave PAW DFT on slabs in the DFT code, with no zero-point terms. A learned potential proposed the structures, r²SCAN+rVV10 converged them, and any other method is a single point on those. This sort of step missed our check against measurements. Against 3 measured activation energies of hydrides' and HCl's sticking on Si(001) and Ge(001), with zero-point terms added and the lowest of our mechanisms for each, r²SCAN+rVV10 was off by 0.33 eV on average (98% of their mean size), and too low in each. On the same structures the error was 0.26 eV (77%) in HSE06-D3(BJ), 0.21 eV (62%) in rev-vdW-DF2, 0.19 eV (57%) in RPBE. An apparent activation energy of sticking is only a rough measure of the saddle's energy from the gas. RPBE has no dispersion term, so can put a state that dispersion binds, as it does a large adsorbed molecule, far too high. The methods' agreement is therefore also counted without it."], "members": [{"member": "Ge, at neighbouring atoms of two dimers in one row (bare Ge and bare Ge)", "r²SCAN+rVV10": -0.79, "HSE06-D3(BJ)": -0.83, "rev-vdW-DF2": -0.66, "RPBE": -0.26}, {"member": "Si, at neighbouring atoms of two dimers in one row (bare Si and bare Si)", "r²SCAN+rVV10": -1.01, "HSE06-D3(BJ)": -1.09, "rev-vdW-DF2": -0.92, "RPBE": -0.49}], "agreement": {"margin": 0.03, "all methods but RPBE": {"on_each_member's_sign": {"agree": 2, "disagree": 0}, "on_each_pair's_order": {"agree": 1, "disagree": 0}}, "all methods": {"on_each_member's_sign": {"agree": 2, "disagree": 0}, "on_each_pair's_order": {"agree": 1, "disagree": 0}}, "HSE06-D3(BJ) against r²SCAN+rVV10": {"on_each_member's_sign": {"agree": 2, "disagree": 0}, "on_each_pair's_order": {"agree": 1, "disagree": 0}, "mean_difference": -0.06, "mean_absolute_difference_as_percent_of_the_mean_size": 6.7, "mean_absolute_difference_in_changes_between_members_as_percent_of_their_mean_size": 18.2}, "rev-vdW-DF2 against r²SCAN+rVV10": {"on_each_member's_sign": {"agree": 2, "disagree": 0}, "on_each_pair's_order": {"agree": 1, "disagree": 0}, "mean_difference": 0.11, "mean_absolute_difference_as_percent_of_the_mean_size": 12.2, "mean_absolute_difference_in_changes_between_members_as_percent_of_their_mean_size": 18.2}, "RPBE against r²SCAN+rVV10": {"on_each_member's_sign": {"agree": 2, "disagree": 0}, "on_each_pair's_order": {"agree": 1, "disagree": 0}, "mean_difference": 0.525, "mean_absolute_difference_as_percent_of_the_mean_size": 58.3, "mean_absolute_difference_in_changes_between_members_as_percent_of_their_mean_size": 4.5}}}, {"quantity": "the reaction energy, in eV", "methods_and_checks": ["Plane-wave PAW DFT on slabs in the DFT code, with no zero-point terms. A learned potential proposed the structures, r²SCAN+rVV10 converged them, and any other method is a single point on those. This sort of step missed our check against measurements. Against 3 measured activation energies of hydrides' and HCl's sticking on Si(001) and Ge(001), with zero-point terms added and the lowest of our mechanisms for each, r²SCAN+rVV10 was off by 0.33 eV on average (98% of their mean size), and too low in each. On the same structures the error was 0.26 eV (77%) in HSE06-D3(BJ), 0.21 eV (62%) in rev-vdW-DF2, 0.19 eV (57%) in RPBE. An apparent activation energy of sticking is only a rough measure of the saddle's energy from the gas. RPBE has no dispersion term, so can put a state that dispersion binds, as it does a large adsorbed molecule, far too high. The methods' agreement is therefore also counted without it."], "members": [{"member": "Ge, at neighbouring atoms of two dimers in one row (bare Ge and bare Ge)", "r²SCAN+rVV10": -1.52, "HSE06-D3(BJ)": -1.49, "rev-vdW-DF2": -1.19, "RPBE": -0.84}, {"member": "Si, at neighbouring atoms of two dimers in one row (bare Si and bare Si)", "r²SCAN+rVV10": -2.5, "HSE06-D3(BJ)": -2.43, "rev-vdW-DF2": -2.07, "RPBE": -1.72}], "agreement": {"margin": 0.03, "all methods but RPBE": {"on_each_member's_sign": {"agree": 2, "disagree": 0}, "on_each_pair's_order": {"agree": 1, "disagree": 0}}, "all methods": {"on_each_member's_sign": {"agree": 2, "disagree": 0}, "on_each_pair's_order": {"agree": 1, "disagree": 0}}, "HSE06-D3(BJ) against r²SCAN+rVV10": {"on_each_member's_sign": {"agree": 2, "disagree": 0}, "on_each_pair's_order": {"agree": 1, "disagree": 0}, "mean_difference": 0.05, "mean_absolute_difference_as_percent_of_the_mean_size": 2.5, "mean_absolute_difference_in_changes_between_members_as_percent_of_their_mean_size": 4.1}, "rev-vdW-DF2 against r²SCAN+rVV10": {"on_each_member's_sign": {"agree": 2, "disagree": 0}, "on_each_pair's_order": {"agree": 1, "disagree": 0}, "mean_difference": 0.38, "mean_absolute_difference_as_percent_of_the_mean_size": 18.9, "mean_absolute_difference_in_changes_between_members_as_percent_of_their_mean_size": 10.2}, "RPBE against r²SCAN+rVV10": {"on_each_member's_sign": {"agree": 2, "disagree": 0}, "on_each_pair's_order": {"agree": 1, "disagree": 0}, "mean_difference": 0.73, "mean_absolute_difference_as_percent_of_the_mean_size": 36.3, "mean_absolute_difference_in_changes_between_members_as_percent_of_their_mean_size": 10.2}}}]}